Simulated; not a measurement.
{"formula": "La4Mn3Sb8", "space_group": "I-42m", "property": "orbital make-up of the electronic states", "method": {"name": "r²SCAN+rVV10, with Löwdin's projections of the states", "program": "our DFT code", "known_error": "In our tests on 61 crystals, our DFT code and VASP agreed within 0.05 eV on a centre and 1 point on a share nine times in ten, but another choice of orbitals often changes a share by 10 to 60% of itself, and typically moves a centre by 0.1 eV, or by 0.3 for an early metal's d and 0.7 for a metal's p."}, "notes": ["Our DFT code projects the states on free atoms' orbitals, made orthogonal by Löwdin's method, and our own script averages over energy, so counts and shares are approximate.", "A shell's centre is the mean energy of the middle 80% of its filled states, over all its element's atoms, and its marks are the means around their 10% and 90% points. Its count includes its share of the bonds, so a formally empty shell has one too.", "Energies are from the Fermi level, and states are counted down to −12 eV, or −17 for La 5d, Sb 5s and Sb 5p. A shell may have gaps between its marks, so its centre is a mean and needn't be a level. Weight in a distant band can pull a mark far out, and the centre too.", "Densities of states are of both spins, and are converged to about 5%, except beside narrow peaks and in dips. Those at the Fermi level are averaged over about 0.1 eV, so beside a steep edge they take in its tail.", "The rest of the states lies in shells that aren't named, such as most elements' outer s, or in no orbital, as between the atoms. Most metals' empty p shells aren't projected on, so their neighbours' counts and shares take in part of that weight.", "The d shell of La is wide enough to take in part of the neighbours' states, so its weight in the filled states and at the Fermi level can be too high.", "The f shell of La is empty in the free atom, so its count is mixed in from other states, and its weight in the filled states and at the Fermi level depends much on the projection.", "These states are calculated without spin–orbit coupling, which would split Sb 5p.", "The remaining notes are on the crystal's structure and ground state.", "r²SCAN+rVV10 can give a metal moments that are too large, or that the real one lacks, and can choose the wrong order."], "caution": "The crystal's structure or ground state is in some doubt; see the notes after the results.", "values": {"filled_shells": {"La 5d": {"electrons_per_atom": 2.2, "centre_eV": null, "lower_mark_eV": null, "upper_mark_eV": -1.0}, "La 4f": {"electrons_per_atom": 0.2, "centre_eV": -1.92, "lower_mark_eV": -5.2, "upper_mark_eV": -0.5}, "Mn 3d": {"electrons_per_atom": 5.5, "centre_eV": -3.95, "lower_mark_eV": -4.8, "upper_mark_eV": -2.0}, "Sb 5s": {"electrons_per_atom": 1.6, "centre_eV": -9.58, "lower_mark_eV": -10.8, "upper_mark_eV": -5.9}, "Sb 5p": {"electrons_per_atom": 3.6, "centre_eV": -2.88, "lower_mark_eV": -5.2, "upper_mark_eV": -1.3}}, "states_at_the_fermi_level_per_eV_per_atom": 0.29, "mean_states_per_eV_per_atom_in_ranges_from_the_fermi_level": {"−1.5 to 0 eV": 0.32, "−0.3 to 0 eV": 0.22, "0 to 0.3 eV": 0.53, "0 to 1.5 eV": 0.89}, "shares_at_the_fermi_level_percent": {"La 5d": 41, "Mn 3d": 23, "Sb 5p": 21, "La 4f": 5, "Sb 5s": 3, "the rest": 8}, "states_at_the_fermi_level_per_eV_per_atom_of_its_element": {"La 5d": 0.45, "La 4f": 0.05, "Mn 3d": 0.33, "Sb 5s": 0.017, "Sb 5p": 0.11}}, "structure": {"cell": {"a": 6.215, "c": 21.615}, "sites": [["La", "8i", 0.2491, 0.2491, 0.1338], ["Mn", "2a", 0, 0, 0], ["Mn", "4c", 0, 0.5, 0], ["Sb", "4d", 0, 0.5, 0.25], ["Sb", "4e", 0, 0, 0.2502], ["Sb", "8i", 0.2495, 0.2495, 0.4243]], "relaxed_in": "r²SCAN+rVV10", "starting_structure": "a calculated one from the Alexandria database"}, "ground_state": {"method": "r²SCAN+rVV10", "program": "our DFT code", "energy_above_hull_meV_per_atom": 0, "magnetic_order": "ferrimagnetic", "kind_of_order_is_decided_in_this_method": false}, "notes_on_the_results": {"notes": ["Part of La 5d lies far down, among the s bands, which pull its lower mark down to −8.3 eV, and can pull its centre too, which comes out at −2.92 eV, so neither is given as a value.", "Within 1.5 eV of the Fermi level the density of states, per eV and atom and averaged over about 0.1 eV, is highest (1.32) at +1.05 eV. Within 1.5 eV of the Fermi level it is lowest (0.063) at −0.65 eV.", "The remaining notes are on the crystal's structure and ground state.", "The magnetic order is undecided, since the lowest states are too close to rank with confidence."]}, "run_times": {"this_property": ["Our DFT code, r²SCAN+rVV10 single point with density of states (15 atoms, 6×6×6 k-mesh, 11×11×11 k-mesh for the density of states, spin-polarised): 6.0 min on 16 vCPUs (Intel Xeon)."]}}